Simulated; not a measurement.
{"conductor": "Au (fcc)", "boundary": "Σ3 (55-7)/(-1-13)[1-10] asymmetric tilt boundary", "disorientation_deg": 60.0, "series": ["The resistance of grain boundaries in Au (fcc): the misorientation of the (111) twin, on other planes through [1-10]", "The resistance of the Σ3 (55-7)/(-1-13)[1-10] asymmetric tilt boundary in cubic conductors"], "method": "Landauer transmission at zero bias between two semi-infinite perfect crystals, from plane-wave PAW DFT in our DFT code, in r²SCAN, PBEsol, LAK (the meta-GGA of Lebeda, Aschebrock and Kümmel) and PBEsol+SOC (with spin–orbit coupling), all on one structure. The junction's potential comes from a slab of 134 atoms, with about 15 Å or more of each crystal, k-points that span 38 Å or more, a Gaussian smearing of 0.1 eV and no search for lower electronic states. Each crystal's potential comes from a bulk run of its own. The plane waves fade out smoothly around 420 eV in r²SCAN, 330 eV in PBEsol, 570 eV in LAK and 330 eV in PBEsol+SOC. The conductance per area, G, is averaged over the electrons' energies at 300 K, with the atoms at rest, and is summed over 1,282 inequivalent k-points in r²SCAN, which the program refined. With G₁ and G₂ the perfect crystals' ballistic conductances, the specific resistance is 1/G − (1/G₁ + 1/G₂)/2, a formula that takes the arriving electrons' directions to be randomised. 1 fΩ m² is 10⁻¹⁵ Ω m². In r²SCAN, PBEsol, LAK and PBEsol+SOC we left out the program's second self-consistent run, at 300 K and on refined k-points.", "structure_found_by": "The clean boundary is flat, ordered and at 0 K. 2,878 trials on interatomic potentials, ranked by the learned potential PET-MAD, proposed its forms. r²SCAN relaxed the best in a periodic bicrystal, whose boundaries are about 13 Å apart, and this is the lowest that ended soundly, or the simplest that ties with it. It was then set between two perfect crystals at r²SCAN's lattice, which were held at the offset of that bicrystal's grains, and r²SCAN relaxed the 26 Å between them again, in a slab with about 7 Å or more of each.", "tests": "On 15 ordered grain boundaries in 11 conductors, 25 Å of each crystal in the slab changed the resistance by at most 0.5%. Relaxing a region about 10 Å thicker around each of those boundaries changed its resistance by at most 2%. As a second code, SIESTA with TBtrans repeated 200 of our smaller ordered boundaries in PBEsol, on the same structures and by the same formula. Of those, 95 had a guest, and 183 were drawn at random. It gave no result on 2 more. Our DFT code's whole resistance differed from SIESTA's by a median 1.3%, and by at most 20%.", "lab_check": "This method missed its lab check. As a share of what measured polycrystals show for each boundary crossed, which is itself uncertain by up to twofold, the median resistance of clean coincidence boundaries was about 90% in Al, 20% in Cu and 20% in Ni. Against less certain measurements it was about 50% in Au and 80% in Mo. Aluminium's coherent twin resisted 9 times as much as in its one measurement, in each of two programs. Earlier studies by this method missed too, as real boundaries in bulk metals resisted more than the calculated ones.", "doubts": ["Some of these results are doubtful; see the notes after them."], "results": {"r²SCAN": {"specific_resistance_fOhm_m2": 0.243, "conductance_per_fOhm_m2": 0.7139, "perfect_crystal's_ballistic_conductance_per_fOhm_m2": {"lower grain": 0.851, "upper grain": 0.877}, "percent_of_channels_reflected": {"lower grain": 16.1, "upper grain": 18.6}, "percent_that_must_reflect_for_want_of_a_channel_at_the_same_wavevector_of_this_cell": {"lower grain": 2.0, "upper grain": 5.0}, "program's_estimate_of_the_k_sum's_error_in_the_conductance_percent": 0.4}, "PBEsol": {"specific_resistance_fOhm_m2": 0.259, "conductance_per_fOhm_m2": 0.7042, "perfect_crystal's_ballistic_conductance_per_fOhm_m2": {"lower grain": 0.847, "upper grain": 0.876}, "percent_of_channels_reflected": {"lower grain": 16.9, "upper grain": 19.6}, "percent_that_must_reflect_for_want_of_a_channel_at_the_same_wavevector_of_this_cell": {"lower grain": 2.0, "upper grain": 5.0}, "program's_estimate_of_the_k_sum's_error_in_the_conductance_percent": 0.4}, "LAK": {"specific_resistance_fOhm_m2": 0.225, "conductance_per_fOhm_m2": 0.7241, "perfect_crystal's_ballistic_conductance_per_fOhm_m2": {"lower grain": 0.853, "upper grain": 0.877}, "percent_of_channels_reflected": {"lower grain": 15.1, "upper grain": 17.4}, "percent_that_must_reflect_for_want_of_a_channel_at_the_same_wavevector_of_this_cell": {"lower grain": 2.0, "upper grain": 4.0}, "program's_estimate_of_the_k_sum's_error_in_the_conductance_percent": 0.4}, "PBEsol+SOC": {"specific_resistance_fOhm_m2": 0.285, "conductance_per_fOhm_m2": 0.6922, "perfect_crystal's_ballistic_conductance_per_fOhm_m2": {"lower grain": 0.848, "upper grain": 0.877}, "percent_of_channels_reflected": {"lower grain": 18.4, "upper grain": 21.1}, "percent_that_must_reflect_for_want_of_a_channel_at_the_same_wavevector_of_this_cell": {"lower grain": 2.0, "upper grain": 5.0}, "program's_estimate_of_the_k_sum's_error_in_the_conductance_percent": 0.6}}, "range_across_methods_as_percent_of_their_mean": 23.9, "resistivity_that_one_such_boundary_across_a_line_every_10_nm_would_add_uOhm_cm": {"r²SCAN": 2.43, "PBEsol": 2.59, "LAK": 2.25, "PBEsol+SOC": 2.85}, "copper_calculated_likewise": {"boundary": "Σ3 (55-7)/(-1-13)[1-10] asymmetric tilt boundary", "specific_resistance_fOhm_m2": {"r²SCAN": 0.117, "PBEsol": 0.118, "LAK": 0.119}, "this_boundary's_over_that": {"r²SCAN": 2.1, "PBEsol": 2.2, "LAK": 1.9}}, "the_boundary": {"about": "In r²SCAN, for the clean boundary in the periodic bicrystal. A bond joins atoms within 3.52 Å. An atom is disturbed if its neighbours lie, as a root mean square, over a tenth of the shortest bond from their places in either grain. The grains are distorted even in their middles, so the bicrystal's two boundaries interact. ", "lattice_constants_A": [4.124, 4.124, 4.124], "energy_J_m2": 0.27, "excess_volume_A3_per_A2": 0.26, "repeat's_area_A2": 42.3, "the_boundary's_plane_is": "no mirror or glide plane", "disturbed_atoms_per_nm2": 37.8, "net_bonds_missing_per_nm2": 18.9, "shortest_distances_A": {"bicrystal": {"Au–Au": 2.8}, "bulk": {"Au–Au": 2.92}}}, "its_electrons": {"method": "r²SCAN", "percent_reflected_at_0.15_eV_below_the_Fermi_level_at_it_and_0.15_eV_above": [17, 17, 18], "least_and_most_Bader_charge_e": {"between_the_crystals": {"Au": [-0.02, 0.01]}, "in_the_lower_crystal": {"Au": 0.0}}}, "structure": {"repeat_in_the_plane_A": [[2.9164, 0.0, 0.0], [-1.4582, 14.5091, 0.0]], "lower_crystal": {"fills_the_heights_below_A": -0.453, "vectors_A": [[-2.9164, 0.0, 0.0], [1.4582, -14.5091, 0.0], [-1.4582, 2.4915, 0.4145]], "atoms_A": [["Au", 1.458, 14.509, 5.558]]}, "atoms_between_A": [["Au", 1.456, 8.644, -0.245], ["Au", -0.003, 11.132, 0.167], ["Au", 1.455, 13.623, 0.584], ["Au", 1.455, 1.605, 0.996], ["Au", -0.004, 4.094, 1.414], ["Au", 1.454, 6.583, 1.829], ["Au", -0.006, 9.072, 2.242], ["Au", 1.452, 11.563, 2.654], ["Au", -0.007, 14.05, 3.072], ["Au", -0.008, 2.026, 3.48], ["Au", 1.45, 4.519, 3.902], ["Au", -0.009, 7.002, 4.316], ["Au", 1.449, 9.494, 4.722], ["Au", -0.01, 11.983, 5.146], ["Au", -0.011, -0.047, 5.563], ["Au", 1.447, 2.454, 5.955], ["Au", -0.012, 4.946, 6.409], ["Au", 1.446, 7.422, 6.8], ["Au", -0.013, 9.923, 7.199], ["Au", 1.445, 12.402, 7.66], ["Au", 1.444, 0.361, 8.036], ["Au", -0.015, 2.869, 8.416], ["Au", 1.443, 5.363, 8.937], ["Au", -0.016, 7.824, 9.261], ["Au", 1.442, 10.324, 9.675], ["Au", -0.017, 12.781, 10.236], ["Au", -0.017, 0.768, 10.495], ["Au", 1.441, 3.237, 10.894], ["Au", -0.018, 5.597, 11.538], ["Au", 1.44, 8.085, 11.716], ["Au", -0.019, 10.529, 12.124], ["Au", -0.019, 14.262, 12.715], ["Au", -0.018, 2.303, 13.176], ["Au", 1.439, 12.12, 13.925], ["Au", 1.439, 4.634, 14.018], ["Au", -0.02, 7.115, 13.974], ["Au", -0.021, 9.86, 14.92], ["Au", -0.021, 0.301, 15.129], ["Au", -0.02, 3.083, 15.977], ["Au", 1.437, 7.784, 16.278], ["Au", -0.021, 12.615, 16.355], ["Au", -0.022, 5.589, 17.279], ["Au", 1.437, 0.907, 17.471], ["Au", 1.436, 10.441, 17.487], ["Au", 1.436, 3.502, 18.569], ["Au", -0.022, 8.251, 18.712], ["Au", 1.436, 13.175, 18.752], ["Au", 1.435, 6.076, 19.882], ["Au", -0.023, 10.943, 19.951], ["Au", -0.023, 1.324, 19.928], ["Au", -0.024, 3.921, 21.121], ["Au", 1.435, 8.738, 21.168], ["Au", -0.023, 13.613, 21.192], ["Au", 1.434, 1.746, 22.411], ["Au", -0.024, 6.55, 22.39], ["Au", 1.434, 11.398, 22.42], ["Au", 1.434, 14.047, 23.654], ["Au", 1.434, 4.368, 23.63], ["Au", -0.025, 9.194, 23.645], ["Au", -0.025, 11.839, 24.895], ["Au", -0.025, 2.176, 24.895], ["Au", 1.433, 6.998, 24.885]], "upper_crystal": {"fills_the_heights_above_A": 25.508, "vectors_A": [[2.9164, 0.0, 0.0], [1.4582, 4.8364, 0.0], [-1.4582, -2.1984, 1.2436]], "atoms_A": [["Au", 2.891, 8.323, 18.668]]}}, "notes_on_the_results": {"doubts": ["A lower candidate was set aside, since its grains had distorted to their middles or its relaxation hadn't ended.", "The bicrystal in which it was searched was distorted even in its grains' middles, so thicker grains may have another form."]}, "run_times": ["r²SCAN relaxation between two leads, in our DFT code (97 atoms): 315 s on 32 vCPUs (AMD EPYC).", "r²SCAN transmission in our DFT code (134 atoms): 250 s on one H100.", "PBEsol transmission in our DFT code (134 atoms): 217 s on one H100.", "LAK transmission in our DFT code (134 atoms): 374 s on one H100.", "PBEsol+SOC transmission in our DFT code (134 atoms): 1,043 s on one H100."]}